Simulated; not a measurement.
{"formula": "CrSiF6", "space_group": "P-1", "property": "orbital make-up of the electronic states", "method": {"name": "r²SCAN+U (U = 1 eV on Cr), with Löwdin's projections of the states", "program": "our DFT code", "known_error": "In our tests on eleven compounds of Cr to Ni, VASP's U, which acts on other orbitals than our DFT code's, gave the d states 1 to 9 points more of the valence edge, in one made the lowest empty state another band's, and moved the d states' centre up by up to 0.4 eV and the anion's p down by up to 0.6 in the five where those were compared, while another choice of orbitals often changes a share by 10 to 60% of itself."}, "notes": ["Our DFT code projects the states on free atoms' orbitals, made orthogonal by Löwdin's method, and our own script averages over energy, so counts and shares are approximate.", "A shell's centre is the mean energy of the middle 80% of its filled states, over all its element's atoms, and its marks are the means around their 10% and 90% points. Its count includes its share of the bonds, so a formally empty shell has one too.", "What a shell has below the lowest energy that is counted, as in the 2s bands of N, O and F, is left out, so its count can be short.", "Energies are from the valence-band top, and states are counted down to −12 eV. A shell may have gaps between its marks, so its centre is a mean and needn't be a level. Weight in a distant band can pull a mark far out, and the centre too.", "The U lowers the filled states of the shell that it acts on and raises the empty ones, so these figures depend on its size.", "The shares of the highest filled and the lowest empty state are means over any states that are degenerate with them. Those within 0.3 eV can differ, since a flatter band nearby can outweigh that state.", "The rest of the states lies in shells that aren't named, such as most elements' outer s, or in no orbital, as between the atoms. Most metals' empty p shells aren't projected on, so their neighbours' counts and shares take in part of that weight.", "The remaining notes are on the crystal's structure and ground state.", "In our tests on five chlorides and bromides, the gap in r²SCAN with a U was up to 1.5 eV too narrow. We have tested no fluoride, whose gap may be several eV too narrow.", "r²SCAN+U can choose the wrong magnetic order, or give one to a crystal that really has none."], "caution": "The crystal's structure or ground state is in some doubt; see the notes after the results.", "values": {"filled_shells": {"Cr 3d": {"electrons_per_atom": 4.2, "centre_eV": -1.56, "lower_mark_eV": -6.4, "upper_mark_eV": -0.1}, "Si 3p": {"electrons_per_atom": 0.6, "centre_eV": -8.75, "lower_mark_eV": -9.3, "upper_mark_eV": -6.9}, "F 2p": {"electrons_per_atom": 5.6, "centre_eV": -6.47, "lower_mark_eV": -9.2, "upper_mark_eV": -4.7}}, "shares_within_0.3_eV_of_the_valence_band_top_percent": {"Cr 3d": 84, "F 2p": 10, "the rest": 6}, "shares_within_0.3_eV_of_the_conduction_band_bottom_percent": {"Cr 3d": 83, "F 2p": 10, "the rest": 7}, "shares_of_the_highest_filled_state_percent": {"Cr 3d": 84, "F 2p": 11, "the rest": 5}, "shares_of_the_lowest_empty_state_percent": {"Cr 3d": 82, "F 2p": 9, "the rest": 9}, "other_spins_edge_below_the_valence_band_top_eV": 4.38, "other_spins_edge_above_the_conduction_band_bottom_eV": 2.13, "top_and_bottom_have_opposite_spins": false}, "structure": {"cell": {"a": 4.834, "b": 5.013, "c": 5.143, "alpha": 63.45, "beta": 89.63, "gamma": 61.05}, "sites": [["Cr", "1a", 0, 0, 0], ["Si", "1f", 0.5, 0, 0.5], ["F", "2i", 0.1585, 0.1215, 0.2668], ["F", "2i", 0.2664, 0.1283, 0.7222], ["F", "2i", 0.4265, 0.4043, 0.2934]], "relaxed_in": "r²SCAN+U (U = 1 eV on Cr)", "starting_structure": "a calculated one from the Alexandria database"}, "ground_state": {"method": "r²SCAN+U", "program": "our DFT code", "energy_above_hull_meV_per_atom": 0, "magnetic_order": "ferromagnetic", "kind_of_order_is_decided_in_this_method": false}, "notes_on_the_results": {"notes": ["The remaining notes are on the crystal's structure and ground state.", "The lowest calculated mixture of competing phases rests on the fitted energy of Cr, with which that metal's compounds are usually off by 0.1 eV for each of its atoms, and seldom by over 0.3. Alloys and other metal-rich compounds of Cr are left out in r²SCAN+U, and one of them might lower the mixture.", "The magnetic order is undecided, since the lowest states are too close to rank with confidence.", "The gap depends on the order: in r²SCAN+U and on the same k-points, another state, with opposed spins and no net moment, has a gap that is 0.07 eV wider.", "The electrons with a U may settle in several states, and this is the lowest that a search found in this cell."]}, "run_times": {"this_property": ["Our DFT code, r²SCAN+U single point with density of states (8 atoms, 252 k-points, 2,730-point k-mesh for the density of states, spin-polarised): 40 s on 16 vCPUs (AMD EPYC)."]}}